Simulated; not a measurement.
{"material": "amorphous Y₀.₉Ti₀.₁O₀.₉₄N₀.₄ on monolayer WSe₂", "family": "amorphous insulators on monolayer channels", "design": {"channel": "WSe2", "host": "Y", "guest": "Ti", "share": 0.1, "nitrogen": 0.3}, "what": "one periodic stack of amorphous Y₀.₉Ti₀.₁O₀.₉₄N₀.₄ and monolayer WSe₂, with two interfaces", "formula": "Ti5W12Y45H8N21O50Se24", "method": "A stack is periodic, with one perfect trigonal prismatic sheet of 12 formula units between the two faces of a film of the insulator. The film was melted and quenched alone by the learned potential PET-MAD, with every mass set to 25 u, and four hydrogens on each face, which extra anions balance (two H₂O in an oxide). Restraints kept it within 21 Å, the anions apart, and each hydrogen on an anion near its face. That potential, with D3's dispersion, laid the sheet on the film and set the stack's height. Then r²SCAN+rVV10 relaxed its atoms for up to about eight steps at Γ, and r²SCAN at one other k-point lined up the sheet and the film's middle by the potentials at their atoms. The insulator's edges are medians over 6 cells of the glass alone, which PET-MAD quenched and r²SCAN relaxed. They are from PBE0 with 1/ε∞ of exact exchange, in one snapshot of PET-MAD's zero-point and 300 K vibrations. The sheet is cut from the 2H crystal, as r²SCAN+rVV10 relaxes that. Its edges are the free sheet's in HSE06, each moved as spin–orbit coupling moves r²SCAN's. The code is our DFT code, but for the crystal, the spin–orbit shifts and the glass's ε∞, which are VASP's.", "check_against_measurements": {"summary": "This method failed its check, against 20 barriers for holes by photoemission on MoS₂ and WS₂ of one or more layers. A change of insulator was 1.31 eV off (root mean square), where 0.5 was allowed and predicting no change gives 1.28. The values were 1.0 eV off, and the worst, one each of TiO₂ and ZnO, 2.5 eV. Three changes of channel on silica were 0.95 eV off, against 0.57. Six conduction edges by internal photoemission were from 0.4 eV too low to 1.4 eV too high. These figures are from before hydrogen was tethered to the anions in the melt. The channel's gap, which the barrier for electrons subtracts, is unchecked, as are the density, the permittivity and the bonds.", "properties": {}}, "caveats": ["The barriers rest on the dipoles of the film's faces, which the potential and the assumed amount of hydrogen set, and the standard errors leave that out. The potential feels no long-range field, and nothing keeps a film unpolarised. So a stack's barriers are for the film's middle, between faces whose own can differ by 2 eV. An insulator that is grown on a sheet may meet it quite differently, and its screening of the sheet's gap isn't included.", "A stack has a gap if r²SCAN gives it over 0.3 eV at its one k-point. The others are averaged in, and the mean is unsound if they are the majority.", "By our own rule, a cell is partly crystallised if its cations' strongest Bragg peak is over half a perfect crystal's. Glassy ones have 0.15 to 0.4 of it, and some lie between.", "The hybrid's gaps of these glasses can miss those of real films by about 2 eV either way. Silica's is 9.9 eV against a measured 8.9 (Afanas'ev and Stesmans, 2000).", "The quick quench leaves defects in some films, such as molecules of water, or silicon with under four anions."], "this_stack": {"electron_barrier_ev": 2.334, "hole_barrier_ev": -0.065, "r2scan_gap_at_one_k_point_ev": 0.604}, "mean_of_all_stacks": {"electron_barrier_ev": 2.295, "hole_barrier_ev": -0.026, "percent_with_a_gap": 100.0}, "partly_crystallised": false, "strongest_bragg_peak_of_the_cations": 0.233, "closest_pair_across_without_hydrogen": {"atoms": "Se–N", "angstrom": 3.02}, "hydrogens_on_no_anion": 0, "oxygens_with_two_or_more_hydrogens": 0, "quench_ps": 14.4, "structure_from_learned_potential": {"lattice_angstrom": [[11.424, 0.0, 0.0], [-5.712, 9.894, 0.0], [0.0, 0.0, 24.847]], "sites_fractional": [["W", 0.1743, 0.6484, 0.0561], ["Se", 0.8395, 0.3134, 0.9894], ["Se", 0.8424, 0.3159, 0.1231], ["W", 0.3405, 0.9804, 0.0574], ["Se", 0.0072, 0.6487, 0.9897], ["Se", 0.0074, 0.6483, 0.123], ["W", 0.1731, 0.1485, 0.0571], ["Se", 0.8408, 0.8158, 0.9897], ["Se", 0.839, 0.8147, 0.1237], ["W", 0.3407, 0.483, 0.0559], ["Se", 0.0072, 0.1476, 0.9891], ["Se", 0.0062, 0.1481, 0.1239], ["W", 0.5061, 0.8141, 0.0557], ["Se", 0.173, 0.4807, 0.9888], ["Se", 0.1725, 0.481, 0.1223], ["W", 0.505, 0.3127, 0.057], ["Se", 0.1751, 0.9826, 0.9913], ["Se", 0.1736, 0.9819, 0.1246], ["W", 0.6727, 0.6502, 0.0557], ["Se", 0.34, 0.3147, 0.99], ["Se", 0.3396, 0.3163, 0.1236], ["W", 0.8408, 0.9817, 0.0565], ["Se", 0.5059, 0.6481, 0.988], ["Se", 0.507, 0.6491, 0.1229], ["W", 0.6752, 0.1484, 0.0574], ["Se", 0.3396, 0.8152, 0.9893], ["Se", 0.3408, 0.8131, 0.1236], ["W", 0.841, 0.4811, 0.0561], ["Se", 0.5088, 0.1472, 0.9914], ["Se", 0.5073, 0.1472, 0.1237], ["W", 0.0066, 0.8159, 0.0572], ["Se", 0.6718, 0.4797, 0.9905], ["Se", 0.6724, 0.4824, 0.1218], ["W", 0.0067, 0.3137, 0.056], ["Se", 0.674, 0.9832, 0.99], ["Se", 0.6731, 0.9794, 0.1233], ["N", 0.6965, 0.0118, 0.4031], ["O", 0.1209, 0.3672, 0.7532], ["Y", 0.8118, 0.3936, 0.7874], ["Y", 0.0921, 0.7973, 0.3905], ["N", 0.1422, 0.9445, 0.6699], ["N", 0.0898, 0.5918, 0.4356], ["N", 0.9261, 0.6328, 0.341], ["Y", 0.9367, 0.2728, 0.5453], ["Y", 0.8926, 0.4684, 0.3978], ["N", 0.4376, 0.5193, 0.5636], ["N", 0.0393, 0.2637, 0.3918], ["Y", 0.3612, 0.2997, 0.5341], ["Y", 0.453, 0.7684, 0.8361], ["O", 0.4101, 0.7834, 0.372], ["N", 0.2353, 0.6002, 0.8352], ["Y", 0.1453, 0.3808, 0.8422], ["Y", 0.2288, 0.5064, 0.4085], ["O", 0.6471, 0.7498, 0.6399], ["Y", 0.6377, 0.5606, 0.6192], ["N", 0.7329, 0.1376, 0.574], ["N", 0.3792, 0.1587, 0.8827], ["Ti", 0.7933, 0.6837, 0.4613], ["Y", 0.3329, 0.6766, 0.2912], ["Y", 0.1761, 0.3221, 0.6663], ["O", 0.8078, 0.4898, 0.2369], ["N", 0.2143, 0.9679, 0.7924], ["Y", 0.8439, 0.9292, 0.6565], ["Y", 0.6695, 0.3045, 0.2851], ["O", 0.6884, 0.1483, 0.2345], ["O", 0.8354, 0.291, 0.3378], ["Y", 0.6651, 0.1344, 0.6603], ["O", 0.5625, 0.6992, 0.7736], ["Y", 0.0185, 0.626, 0.5125], ["O", 0.6825, 0.1151, 0.8057], ["Y", 0.7469, 0.6594, 0.3064], ["O", 0.5177, 0.0376, 0.4911], ["O", 0.6769, 0.8793, 0.8634], ["Ti", 0.0119, 0.3127, 0.324], ["Y", 0.669, 0.9701, 0.5127], ["N", 0.8332, 0.3145, 0.7036], ["Y", 0.5939, 0.7676, 0.3851], ["O", 0.5522, 0.3214, 0.5867], ["O", 0.8244, 0.282, 0.4607], ["O", 0.3875, 0.905, 0.8587], ["O", 0.2149, 0.1375, 0.299], ["Y", 0.726, 0.0524, 0.3069], ["O", 0.4763, 0.1004, 0.7042], ["O", 0.0235, 0.8289, 0.8803], ["Y", 0.1525, 0.0501, 0.8654], ["Y", 0.5298, 0.7886, 0.6994], ["N", 0.4482, 0.5825, 0.4439], ["O", 0.7166, 0.665, 0.3936], ["Y", 0.9701, 0.7285, 0.7074], ["O", 0.3339, 0.3613, 0.3721], ["O", 0.0993, 0.4149, 0.6064], ["Y", 0.5314, 0.45, 0.4098], ["O", 0.974, 0.9826, 0.5819], ["Y", 0.6594, 0.289, 0.5174], ["N", 0.9932, 0.6116, 0.7768], ["Y", 0.1739, 0.5801, 0.7463], ["Y", 0.7762, 0.8045, 0.8108], ["Y", 0.106, 0.0513, 0.7418], ["Y", 0.8008, 0.0964, 0.8686], ["O", 0.3397, 0.56, 0.6873], ["O", 0.3717, 0.7974, 0.7533], ["O", 0.9247, 0.3141, 0.8342], ["Y", 0.4794, 0.9924, 0.4031], ["O", 0.8926, 0.097, 0.4883], ["Y", 0.0214, 0.676, 0.2608], ["O", 0.4201, 0.858, 0.6347], ["O", 0.4666, 0.2471, 0.2438], ["Ti", 0.8617, 0.164, 0.4244], ["N", 0.2551, 0.2138, 0.6129], ["O", 0.2924, 0.2638, 0.7248], ["O", 0.5967, 0.3275, 0.8073], ["Y", 0.2099, 0.1511, 0.3944], ["Y", 0.3897, 0.3882, 0.2889], ["O", 0.1299, 0.6645, 0.6728], ["Y", 0.9426, 0.4793, 0.641], ["N", 0.7162, 0.6071, 0.8643], ["O", 0.4704, 0.7826, 0.533], ["Ti", 0.5167, 0.6537, 0.5108], ["O", 0.9309, 0.8027, 0.2553], ["Y", 0.2981, 0.8927, 0.6966], ["N", 0.8883, 0.859, 0.7333], ["O", 0.2027, 0.7012, 0.555], ["O", 0.0234, 0.9589, 0.3813], ["Y", 0.3071, 0.6187, 0.6011], ["O", 0.3553, 0.4001, 0.8367], ["O", 0.714, 0.9976, 0.699], ["Y", 0.3625, 0.9059, 0.5528], ["Y", 0.8955, 0.1802, 0.7511], ["O", 0.5442, 0.0965, 0.3243], ["N", 0.7137, 0.7719, 0.4992], ["Ti", 0.1488, 0.0282, 0.6053], ["O", 0.5951, 0.426, 0.3257], ["O", 0.3364, 0.5111, 0.2338], ["O", 0.2934, 0.0028, 0.3821], ["O", 0.8462, 0.6058, 0.6394], ["O", 0.5519, 0.4571, 0.6921], ["O", 0.0002, 0.1348, 0.6867], ["N", 0.9776, 0.7796, 0.4701], ["O", 0.7644, 0.5057, 0.4677], ["O", 0.5093, 0.6175, 0.3161], ["O", 0.9431, 0.1561, 0.2804], ["O", 0.8826, 0.4312, 0.555], ["Y", 0.4658, 0.0895, 0.8087], ["Y", 0.5128, 0.3794, 0.8724], ["N", 0.9875, 0.0912, 0.8265], ["Y", 0.9854, 0.9892, 0.2967], ["O", 0.2229, 0.9847, 0.5483], ["Y", 0.0042, 0.9812, 0.4957], ["O", 0.1829, 0.1742, 0.4803], ["Y", 0.3339, 0.0286, 0.2915], ["Y", 0.1616, 0.7678, 0.8364], ["O", 0.7515, 0.8739, 0.3125], ["N", 0.2386, 0.8099, 0.2769], ["N", 0.1496, 0.4916, 0.3226], ["O", 0.4937, 0.2941, 0.4686], ["Y", 0.4299, 0.2485, 0.6676], ["Y", 0.4268, 0.4755, 0.7534], ["H", 0.4621, 0.2342, 0.2053], ["H", 0.2658, 0.4692, 0.2072], ["H", 0.7856, 0.4811, 0.199], ["H", 0.753, 0.1753, 0.2055], ["H", 0.974, 0.7898, 0.9129], ["H", 0.7253, 0.654, 0.9005], ["H", 0.382, 0.0849, 0.9048], ["H", 0.8021, 0.6002, 0.8629]]}, "structure_after_r2scan": {"lattice_angstrom": [[11.424, 0.0, 0.0], [-5.712, 9.894, 0.0], [0.0, 0.0, 24.847]], "sites_fractional": [["W", 0.1885, 0.6463, 0.0557], ["Se", 0.8538, 0.3106, 0.9884], ["Se", 0.8574, 0.314, 0.1226], ["W", 0.3551, 0.9769, 0.0562], ["Se", 0.0214, 0.6459, 0.9888], ["Se", 0.0217, 0.6452, 0.1238], ["W", 0.188, 0.1456, 0.0561], ["Se", 0.8531, 0.8114, 0.9896], ["Se", 0.8528, 0.811, 0.124], ["W", 0.3546, 0.4792, 0.0563], ["Se", 0.021, 0.1443, 0.9881], ["Se", 0.0213, 0.1454, 0.1236], ["W", 0.5193, 0.8108, 0.0556], ["Se", 0.1882, 0.4786, 0.988], ["Se", 0.1868, 0.4788, 0.1225], ["W", 0.5181, 0.3078, 0.0561], ["Se", 0.1882, 0.9782, 0.9899], ["Se", 0.1886, 0.979, 0.124], ["W", 0.6859, 0.6455, 0.0559], ["Se", 0.3544, 0.3123, 0.9888], ["Se", 0.3533, 0.3119, 0.1235], ["W", 0.8552, 0.9783, 0.0564], ["Se", 0.5198, 0.6448, 0.988], ["Se", 0.5202, 0.6455, 0.1237], ["W", 0.6883, 0.1458, 0.0572], ["Se", 0.354, 0.8112, 0.9878], ["Se", 0.3541, 0.8104, 0.124], ["W", 0.8554, 0.4784, 0.0557], ["Se", 0.5218, 0.1437, 0.9888], ["Se", 0.5205, 0.1426, 0.1238], ["W", 0.0203, 0.8115, 0.057], ["Se", 0.6858, 0.476, 0.9894], ["Se", 0.6858, 0.4773, 0.1218], ["W", 0.0217, 0.3114, 0.0554], ["Se", 0.6884, 0.9804, 0.9896], ["Se", 0.6873, 0.9769, 0.1234], ["N", 0.702, 0.0147, 0.3985], ["O", 0.1059, 0.3712, 0.7514], ["Y", 0.8087, 0.403, 0.7853], ["Y", 0.089, 0.7978, 0.401], ["N", 0.1332, 0.9486, 0.668], ["N", 0.0913, 0.6086, 0.4426], ["N", 0.9369, 0.6401, 0.3488], ["Y", 0.9267, 0.2786, 0.5443], ["Y", 0.8949, 0.4711, 0.4032], ["N", 0.4333, 0.5221, 0.5626], ["N", 0.0346, 0.3143, 0.4002], ["Y", 0.3528, 0.2992, 0.5353], ["Y", 0.4518, 0.779, 0.8342], ["O", 0.4055, 0.7689, 0.3691], ["N", 0.2336, 0.5998, 0.8331], ["Y", 0.1281, 0.376, 0.838], ["Y", 0.2352, 0.5433, 0.4083], ["O", 0.6377, 0.7502, 0.6392], ["Y", 0.6257, 0.5593, 0.6197], ["N", 0.7198, 0.1383, 0.5716], ["N", 0.3758, 0.1541, 0.8893], ["Ti", 0.7861, 0.6829, 0.4644], ["Y", 0.3425, 0.6672, 0.2856], ["Y", 0.1602, 0.3217, 0.6656], ["O", 0.8091, 0.5129, 0.244], ["N", 0.2086, 0.9744, 0.7926], ["Y", 0.8367, 0.9301, 0.6523], ["Y", 0.6724, 0.3029, 0.2851], ["O", 0.7175, 0.1652, 0.2321], ["O", 0.8322, 0.2993, 0.337], ["Y", 0.6472, 0.1315, 0.657], ["O", 0.5537, 0.701, 0.7732], ["Y", 0.0157, 0.6349, 0.5209], ["O", 0.6563, 0.068, 0.8038], ["Y", 0.7649, 0.6631, 0.307], ["O", 0.5144, 0.0353, 0.486], ["O", 0.6675, 0.8638, 0.8688], ["Ti", 0.013, 0.3316, 0.3281], ["Y", 0.6657, 0.9725, 0.5108], ["N", 0.8144, 0.3112, 0.7032], ["Y", 0.5998, 0.7671, 0.3811], ["O", 0.5394, 0.3186, 0.5865], ["O", 0.8022, 0.28, 0.4605], ["O", 0.375, 0.9051, 0.8606], ["O", 0.2305, 0.1336, 0.3043], ["Y", 0.7363, 0.0535, 0.3046], ["O", 0.4639, 0.1011, 0.7043], ["O", 0.0301, 0.8361, 0.8825], ["Y", 0.1514, 0.0563, 0.8622], ["Y", 0.5258, 0.7942, 0.6988], ["N", 0.448, 0.5883, 0.4416], ["O", 0.7221, 0.6696, 0.3941], ["Y", 0.9626, 0.7317, 0.7049], ["O", 0.3365, 0.3558, 0.3722], ["O", 0.0901, 0.4196, 0.6045], ["Y", 0.5347, 0.4553, 0.4104], ["O", 0.9698, 0.9844, 0.5777], ["Y", 0.6432, 0.284, 0.5156], ["N", 0.9863, 0.6156, 0.7754], ["Y", 0.1711, 0.5872, 0.7448], ["Y", 0.7654, 0.7989, 0.8086], ["Y", 0.0916, 0.0498, 0.7401], ["Y", 0.7894, 0.0821, 0.8669], ["O", 0.33, 0.5648, 0.687], ["O", 0.3637, 0.8067, 0.7529], ["O", 0.9002, 0.3018, 0.8315], ["Y", 0.4822, 0.9831, 0.3992], ["O", 0.8861, 0.1083, 0.4866], ["Y", 0.0394, 0.6684, 0.2703], ["O", 0.424, 0.8702, 0.6348], ["O", 0.47, 0.24, 0.2426], ["Ti", 0.8565, 0.1771, 0.4235], ["N", 0.243, 0.22, 0.6131], ["O", 0.277, 0.2658, 0.7243], ["O", 0.5894, 0.3131, 0.8082], ["Y", 0.2557, 0.1543, 0.4038], ["Y", 0.3966, 0.3767, 0.2908], ["O", 0.1209, 0.6661, 0.6718], ["Y", 0.9307, 0.4767, 0.6421], ["N", 0.6998, 0.5972, 0.8628], ["O", 0.4645, 0.7836, 0.5313], ["Ti", 0.5118, 0.6568, 0.5092], ["O", 0.967, 0.8166, 0.2664], ["Y", 0.2883, 0.8932, 0.6922], ["N", 0.8754, 0.8566, 0.7308], ["O", 0.2031, 0.7139, 0.5592], ["O", 0.0423, 0.9809, 0.3946], ["Y", 0.3029, 0.6199, 0.6001], ["O", 0.3317, 0.3778, 0.8353], ["O", 0.7058, 0.0007, 0.6939], ["Y", 0.3692, 0.9141, 0.552], ["Y", 0.8718, 0.1709, 0.7485], ["O", 0.5474, 0.0901, 0.3197], ["N", 0.7085, 0.7773, 0.4984], ["Ti", 0.1435, 0.0341, 0.6029], ["O", 0.6016, 0.4209, 0.329], ["O", 0.318, 0.4784, 0.2355], ["O", 0.2943, 0.9807, 0.3787], ["O", 0.8365, 0.6052, 0.6385], ["O", 0.537, 0.458, 0.6931], ["O", 0.9865, 0.1337, 0.6862], ["N", 0.968, 0.7795, 0.4772], ["O", 0.7381, 0.4982, 0.469], ["O", 0.5183, 0.6148, 0.3123], ["O", 0.9583, 0.1651, 0.2913], ["O", 0.871, 0.4328, 0.5552], ["Y", 0.4594, 0.0816, 0.8042], ["Y", 0.498, 0.3682, 0.8691], ["N", 0.9734, 0.0842, 0.8254], ["Y", 0.0045, 0.9993, 0.308], ["O", 0.251, 0.0125, 0.5534], ["Y", 0.992, 0.9897, 0.4882], ["O", 0.1798, 0.176, 0.4816], ["Y", 0.3377, 0.0166, 0.2879], ["Y", 0.1563, 0.772, 0.8343], ["O", 0.7642, 0.876, 0.3119], ["N", 0.2621, 0.8054, 0.2619], ["N", 0.1413, 0.5135, 0.3185], ["O", 0.4656, 0.2748, 0.4616], ["Y", 0.4155, 0.249, 0.6686], ["Y", 0.4095, 0.4768, 0.7531], ["H", 0.4638, 0.2328, 0.204], ["H", 0.2271, 0.4253, 0.222], ["H", 0.7895, 0.5171, 0.2065], ["H", 0.7962, 0.2004, 0.2094], ["H", 0.9659, 0.792, 0.9109], ["H", 0.7002, 0.6478, 0.8969], ["H", 0.3717, 0.0657, 0.9005], ["H", 0.7861, 0.5912, 0.8663]]}, "definitions": "The barrier for holes is the channel's valence edge less the insulator's, and that for electrons is the insulator's conduction edge less the channel's. By our own rule, the glass's valence edge passes over one filled level for every 20 anions, which in oxides usually puts it 0.2 to 0.7 eV under the highest, and with nitrogen can put it further. Its conduction edge passes over up to as many empty levels that are spread over fewer than ten atoms.", "run_times": ["r²SCAN and HSE06 on the channel in our DFT code, 2 runs (3 to 12 atoms): 24 to 45 s each on 16 vCPUs (AMD EPYC, Intel Xeon).", "melt, quench and vibrations of the glass with PET-MAD, 6 runs (101 atoms): 1,977 to 2,449 s each on 4 vCPUs (AMD EPYC).", "r²SCAN relaxation of the glass in our DFT code, 6 runs (101 atoms): 224 to 475 s each on 16 vCPUs (AMD EPYC, Intel Xeon).", "levels of the glass in our DFT code, once with HSE06 and twice with dielectric-dependent PBE0, 6 runs (101 atoms): 258 to 420 s each on 16 vCPUs (AMD EPYC).", "melt and quench of the film with PET-MAD, 16 runs (129 atoms): 1,129 to 3,115 s each on 4 vCPUs (AMD EPYC, Intel Xeon).", "relaxation of the sheet on the film with PET-MAD and D3, 16 runs (165 atoms): 224 to 1,116 s each on 4 vCPUs (AMD EPYC, Intel Xeon).", "r²SCAN+rVV10 relaxation of the stack in our DFT code, 16 runs (165 atoms): 97 to 572 s each on 16 vCPUs (AMD EPYC, Intel Xeon)."]}